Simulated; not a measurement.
{"material": "amorphous SiO₂/largely crystalline HfO₂ with an oxide layer of 75% B and 25% Pm", "family": "dipole layers between amorphous silica and largely crystalline hafnia", "design": {"dopant": "B", "codopant": "Pm", "share": 25}, "added_cations_1e14_per_cm2": {"B": 5.44, "Pm": 1.81}, "method": "Learned potentials made this structure. NEP89 quenched the two films, and PET-MAD relaxed them, and then, with every mass set to 25 u, melted the middle of the stack at 5000 K, held it at 3200 K for 4.5 ps, cooled it to 1400 K in 9 ps and then to 100 K, and relaxed it. r²SCAN in our DFT code at 500 eV (PAW, Γ point, dipole correction) then relaxed it for up to 12 steps, towards 0.12 eV/Å. Atoms tagged 0 stayed where the potentials put them, and those tagged 2 moved as one body. The undoped stacks' and crystalline oxides' values were calculated beforehand in our DFT code, with the same PAW files. A threshold shift is the vacuum step of a blank, which is the same stack with a layer of HfO₂, less this stack's. The learned potential is poor for open 4f shells, so it melted La in place of Pm, and only the DFT relaxation tells the two apart. There Pm is trivalent, with its 4f electrons held in the core, so their levels are left out of the gap.", "check_against_measurements": "This method missed its check: for six elements, differences between mean shifts were 0.32 V off, where 0.25 was allowed and predicting no change gives 0.44. That supports a large change's direction, and not its size. The other quantities are unchecked. No measured shift was compared for B. No measured shift was compared for Pm.", "limits": "There is no silicon channel, gate metal or fixed charge, and the layer was put at the interface by hand. The potentials have no explicit long-range electrostatics. PET-MAD's energies favour large dipoles more than r²SCAN's do, so it probably exaggerates differences between layers. The slab's free faces can set its gap. The melt's height is fixed by an assumed volume for each oxide, which the added thickness mostly repeats.", "note": "This is one small glass. Its step scatters from glass to glass by 0.6 to 1.2 V, depending on the layer, so only the mean of many is a prediction. A state's shares are as our DFT code divides it among the atoms, and another division would give other shares.", "caution": "Some of these results are doubtful; see the notes after them.", "zero_of_the_shifts": "The blank only adds HfO₂ to HfO₂, which should shift nothing, yet its vacuum step lies 0.26 ± 0.05 V from that of the stack with no layer, for an unknown cause. So the zero of these shifts is unsure by about that much, and those from the blank were mostly more negative than the measured ones.", "threshold_shift_of_all_cells_V": {"mean": -0.311, "standard_error": 0.077, "cells": 128, "mean_from_the_stack_with_no_layer": -0.047}, "r2SCAN": {"vacuum_step_hafnia_less_silica_eV": -1.781, "slab_gap_eV": 4.133, "highest_filled_state_shares": {"Si": 0.01, "O": 0.96, "Hf": 0.02, "Pm": 0.0, "B": 0.0}, "lowest_empty_state_shares": {"Si": 0.0, "O": 0.45, "Hf": 0.55, "Pm": 0.0, "B": 0.0}, "threshold_shift_V": 0.241, "largest_force_left_eV_per_angstrom": 0.172, "dopants": {"B": {"effective_coordination_number": 2.98, "oxygen_bond_angstrom": 1.375, "share_of_its_oxygens_on_Si": 0.19, "share_of_its_oxygens_on_Hf": 0.69}, "Pm": {"effective_coordination_number": 5.0, "oxygen_bond_angstrom": 2.336, "share_of_its_oxygens_on_Si": 0.2, "share_of_its_oxygens_on_Hf": 0.9}}, "Si_O_Si_bridges": 42, "oxygens_on_one_Si": 12, "O_O_bonds": 0}, "structure_from_the_learned_potentials": {"cell_angstrom": [10.5, 10.5, 29.0], "elements": "Si O Si O O O O Si Si Si O Si Si O O O O O Si O O O Si Si O O Si O O Si Si O Si O O O O O Si O O Si O O O O O Si Si O O O O Si Si O O O O O O Si Si O O O O Si O Si O O O Hf Hf O Hf Hf O Hf Hf O O O O O O O O O Hf Hf Hf O O O O O O O Hf Hf Hf Hf O O O O Hf O O O Hf O O Hf O O O O O Hf O O O O O Hf O O O O Hf O Hf Hf Hf Hf O O O O O Hf Pm B O Pm O O B O O B O O O B B O O O O B", "tags": "11111001000011011001110101010110000100111000010100101100000111001011101122211121121121111122211112121112121211111212221211212212111211111211122111111111111111111111", "positions_angstrom": [[6.327, 6.997, 9.518], [0.12, 10.477, 12.184], [0.853, 3.367, 10.468], [3.685, 1.836, 11.89], [7.469, 0.372, 10.014], [4.228, 0.771, 5.955], [3.615, 0.023, 8.309], [10.37, 6.184, 10.092], [8.544, 1.323, 6.071], [1.654, 8.799, 6.575], [7.317, 7.693, 6.052], [6.32, 3.353, 6.107], [7.797, 5.075, 10.711], [7.51, 3.936, 9.556], [10.498, 6.438, 8.496], [6.433, 5.974, 10.786], [10.411, 4.634, 10.478], [3.289, 8.769, 6.406], [4.272, 9.977, 6.924], [6.713, 8.464, 9.983], [2.661, 2.134, 14.251], [3.506, 9.052, 16.033], [1.027, 1.058, 5.786], [6.076, 3.281, 9.101], [3.034, 5.487, 7.972], [5.525, 2.132, 10.049], [7.544, 6.204, 6.695], [8.815, 6.383, 10.489], [8.376, 9.32, 7.935], [5.209, 1.477, 11.481], [8.092, 4.4, 13.606], [3.107, 3.1, 7.081], [0.102, 6.146, 6.916], [7.594, 2.522, 5.522], [7.888, 10.376, 5.655], [10.353, 1.33, 14.515], [9.104, 5.886, 6.388], [1.35, 9.315, 8.117], [2.891, 2.873, 12.814], [9.876, 10.289, 9.662], [10.326, 2.133, 10.612], [2.081, 4.222, 7.616], [1.308, 1.248, 7.392], [0.946, 4.78, 6.609], [2.177, 1.953, 5.008], [1.683, 3.379, 11.871], [8.712, 1.345, 7.715], [6.753, 9.735, 10.956], [7.343, 9.203, 6.655], [6.665, 4.953, 6.114], [6.165, 1.987, 12.646], [1.139, 9.95, 5.528], [5.301, 10.353, 11.302], [3.955, 5.661, 9.253], [8.544, 0.18, 8.839], [5.803, 9.532, 7.047], [6.145, 2.661, 7.585], [0.892, 7.412, 6.267], [7.179, 6.339, 8.273], [8.139, 4.231, 12.014], [1.616, 3.52, 9.041], [0.267, 0.59, 10.707], [2.012, 0.276, 8.503], [4.918, 3.121, 5.27], [3.071, 5.671, 10.603], [10.025, 1.533, 5.426], [1.771, 0.583, 10.068], [0.112, 10.423, 13.79], [4.952, 4.424, 9.187], [3.613, 2.255, 5.781], [4.76, 7.05, 9.106], [7.477, 9.373, 12.361], [2.054, 9.762, 22.143], [9.06, 8.091, 23.273], [0.32, 5.654, 21.665], [0.335, 6.71, 19.783], [9.094, 2.752, 21.059], [8.925, 1.769, 15.879], [9.069, 4.665, 22.171], [0.219, 8.85, 16.407], [5.581, 7.393, 19.201], [7.31, 6.846, 23.401], [5.22, 6.855, 17.322], [7.172, 1.102, 20.824], [5.558, 1.699, 22.848], [1.901, 9.983, 19.398], [7.342, 6.319, 19.702], [5.63, 8.503, 14.965], [3.452, 1.599, 17.177], [9.574, 9.364, 14.537], [3.801, 0.364, 22.68], [7.302, 0.363, 22.692], [5.557, 8.1, 23.267], [3.71, 6.404, 19.703], [7.482, 2.834, 16.957], [7.302, 3.681, 20.654], [2.141, 2.056, 19.019], [3.812, 9.286, 23.983], [9.076, 0.211, 17.276], [9.06, 1.695, 22.864], [0.234, 0.7, 18.741], [9.442, 6.142, 15.806], [3.816, 0.333, 18.96], [3.82, 5.658, 21.664], [3.842, 3.693, 20.636], [2.059, 1.699, 22.846], [7.746, 5.25, 16.677], [2.049, 7.192, 21.467], [6.095, 6.295, 15.527], [3.956, 1.167, 20.788], [4.164, 8.898, 19.278], [5.729, 0.73, 18.502], [2.024, 2.811, 21.097], [5.57, 4.672, 22.16], [9.044, 1.795, 19.274], [0.299, 0.361, 22.69], [5.55, 7.191, 21.461], [3.81, 6.844, 23.404], [6.668, 5.078, 13.999], [0.306, 9.281, 23.992], [1.627, 7.886, 17.683], [7.61, 0.289, 18.901], [7.299, 9.284, 23.992], [9.68, 9.58, 19.438], [2.069, 4.669, 22.162], [0.31, 6.84, 23.41], [5.674, 4.292, 16.383], [7.325, 5.656, 21.663], [0.322, 3.803, 20.584], [7.835, 7.377, 15.13], [8.128, 2.996, 14.412], [5.559, 9.764, 22.131], [7.5, 9.237, 14.311], [9.386, 7.669, 17.367], [2.633, 0.485, 15.446], [9.017, 7.688, 19.388], [5.587, 2.792, 21.18], [2.056, 8.094, 23.272], [2.169, 3.656, 17.243], [7.142, 8.824, 19.122], [0.426, 1.284, 20.876], [9.063, 7.188, 21.465], [9.054, 9.758, 22.146], [2.183, 7.991, 19.573], [5.76, 2.368, 14.756], [0.744, 3.697, 17.052], [0.034, 2.552, 17.144], [2.64, 6.332, 16.444], [0.327, 4.928, 16.727], [1.51, 9.804, 14.33], [2.612, 2.486, 17.796], [1.208, 0.065, 16.929], [0.664, 7.21, 15.392], [3.554, 5.546, 13.485], [7.423, 0.519, 15.163], [4.142, 6.116, 14.592], [9.381, 5.244, 14.085], [6.979, 4.085, 16.769], [4.609, 9.354, 15.301], [2.605, 6.292, 12.798], [1.04, 6.861, 11.027], [4.605, 0.183, 14.87], [3.775, 4.203, 13.244], [2.22, 6.28, 11.475]]}, "structure_after_r2SCAN": {"cell_angstrom": [10.5, 10.5, 29.0], "elements": "Si O Si O O O O Si Si Si O Si Si O O O O O Si O O O Si Si O O Si O O Si Si O Si O O O O O Si O O Si O O O O O Si Si O O O O Si Si O O O O O O Si Si O O O O Si O Si O O O Hf Hf O Hf Hf O Hf Hf O O O O O O O O O Hf Hf Hf O O O O O O O Hf Hf Hf Hf O O O O Hf O O O Hf O O Hf O O O O O Hf O O O O O Hf O O O O Hf O Hf Hf Hf Hf O O O O O Hf Pm B O Pm O O B O O B O O O B B O O O O B", "tags": "11111001000011011001110101010110000100111000010100101100000111001011101122211121121121111122211112121112121211111212221211212212111211111211122111111111111111111111", "positions_angstrom": [[6.311, 7.054, 9.485], [0.102, 10.451, 12.129], [0.802, 3.446, 10.455], [3.577, 2.058, 11.656], [7.447, 0.414, 9.974], [4.228, 0.771, 5.955], [3.615, 0.023, 8.309], [10.327, 6.197, 10.076], [8.544, 1.323, 6.071], [1.654, 8.799, 6.575], [7.317, 7.693, 6.052], [6.32, 3.353, 6.107], [7.789, 5.161, 10.681], [7.54, 4.008, 9.531], [10.498, 6.438, 8.496], [6.41, 6.033, 10.747], [10.246, 4.621, 10.367], [3.289, 8.769, 6.406], [4.272, 9.977, 6.924], [6.645, 8.521, 10.006], [2.631, 2.285, 14.083], [3.266, 9.171, 15.577], [1.027, 1.058, 5.786], [6.111, 3.338, 9.086], [3.034, 5.487, 7.972], [5.644, 2.232, 10.116], [7.544, 6.204, 6.695], [8.799, 6.487, 10.501], [8.376, 9.32, 7.935], [5.121, 1.589, 11.48], [7.957, 4.789, 13.586], [3.107, 3.1, 7.081], [0.102, 6.146, 6.916], [7.594, 2.522, 5.522], [7.888, 10.376, 5.655], [10.091, 1.762, 14.092], [9.104, 5.886, 6.388], [1.35, 9.315, 8.117], [2.885, 3.071, 12.683], [9.881, 10.318, 9.641], [10.376, 2.154, 10.668], [2.081, 4.222, 7.616], [1.308, 1.248, 7.392], [0.946, 4.78, 6.609], [2.177, 1.953, 5.008], [1.633, 3.656, 11.846], [8.712, 1.345, 7.715], [6.67, 9.836, 10.921], [7.343, 9.203, 6.655], [6.665, 4.953, 6.114], [5.897, 2.04, 12.788], [1.139, 9.95, 5.528], [5.213, 10.47, 11.25], [3.974, 5.703, 9.23], [8.544, 0.18, 8.839], [5.803, 9.532, 7.047], [6.145, 2.661, 7.585], [0.892, 7.412, 6.267], [7.179, 6.339, 8.273], [8.078, 4.378, 12.041], [1.61, 3.561, 9.055], [0.282, 0.606, 10.679], [2.012, 0.276, 8.503], [4.918, 3.121, 5.27], [3.155, 5.776, 10.621], [10.025, 1.533, 5.426], [1.782, 0.571, 10.066], [-0.089, 10.748, 13.686], [4.962, 4.456, 9.159], [3.613, 2.255, 5.781], [4.762, 7.093, 9.018], [7.394, 9.598, 12.352], [2.118, 10.608, 21.986], [9.124, 8.937, 23.117], [0.385, 6.5, 21.508], [0.391, 7.442, 19.647], [9.155, 3.583, 20.907], [8.928, 2.211, 15.656], [9.134, 5.51, 22.014], [0.06, 9.489, 16.418], [5.665, 8.274, 19.036], [7.375, 7.692, 23.244], [5.441, 7.46, 17.273], [7.287, 1.974, 20.681], [5.622, 2.544, 22.691], [2.035, 10.75, 19.343], [7.386, 7.184, 19.572], [5.459, 8.691, 14.69], [3.49, 2.163, 16.885], [9.342, 9.836, 14.538], [3.865, 1.209, 22.524], [7.366, 1.208, 22.535], [5.622, 8.945, 23.11], [3.797, 7.298, 19.576], [7.485, 3.095, 17.041], [7.372, 4.524, 20.482], [2.214, 2.844, 18.712], [3.877, 10.131, 23.827], [9.171, 0.809, 17.163], [9.125, 2.54, 22.707], [0.334, 1.39, 18.645], [9.281, 6.657, 15.745], [3.815, 1.184, 18.842], [3.885, 6.503, 21.507], [3.907, 4.551, 20.462], [2.124, 2.544, 22.689], [7.761, 5.525, 16.633], [2.113, 8.038, 21.31], [5.98, 6.6, 15.508], [3.89, 2.042, 20.677], [4.251, 9.751, 18.841], [5.662, 1.914, 18.648], [2.111, 3.64, 20.941], [5.635, 5.517, 22.004], [9.169, 2.538, 19.131], [0.364, 1.206, 22.534], [5.615, 8.037, 21.304], [3.874, 7.69, 23.247], [6.598, 5.598, 13.866], [0.37, 10.126, 23.835], [1.581, 8.542, 17.504], [7.552, 1.35, 18.644], [7.364, 10.13, 23.835], [10.065, 10.16, 19.207], [2.134, 5.514, 22.005], [0.375, 7.686, 23.254], [5.703, 4.56, 16.326], [7.39, 6.501, 21.506], [0.387, 4.605, 20.447], [7.686, 7.798, 15.131], [7.825, 3.431, 14.476], [5.624, 10.61, 21.975], [7.306, 9.627, 14.296], [9.264, 8.205, 17.289], [2.617, 0.77, 15.373], [9.048, 8.479, 19.273], [5.646, 3.617, 20.981], [2.121, 8.94, 23.115], [2.18, 4.2, 16.731], [7.243, 9.81, 18.966], [0.532, 2.09, 20.71], [9.127, 8.034, 21.309], [9.118, 10.604, 21.989], [2.228, 8.731, 19.358], [5.651, 2.569, 14.876], [0.748, 4.304, 16.697], [-0.004, 3.188, 16.714], [2.28, 6.988, 16.025], [0.348, 5.584, 16.613], [1.24, 10.229, 14.44], [2.647, 3.119, 17.421], [1.252, 0.672, 16.871], [0.389, 7.83, 15.262], [3.533, 5.648, 13.509], [7.296, 0.909, 15.231], [4.027, 6.225, 14.654], [9.275, 5.569, 14.106], [6.997, 4.37, 16.746], [4.474, 9.524, 15.093], [2.568, 6.367, 12.813], [1.022, 6.794, 11.015], [4.626, 0.409, 15.013], [3.819, 4.335, 13.201], [2.23, 6.305, 11.465]]}, "notes_on_the_results": {"known_limit": "Where our DFT code holds a lanthanide's 4f shell in the core, it uses pslibrary's PAW files with an added f projector. That projector was set by agreement with VASP, so a repeat in VASP isn't wholly independent. "}, "run_times": ["melt and quench of 2 cells with the learned potential PET-MAD, 64 runs (164 atoms): 3,337 to 7,454 s each on 4 vCPUs (AMD EPYC).", "r²SCAN relaxation in our DFT code, 128 runs (164 atoms): 127 to 736 s each on 16 vCPUs (AMD EPYC, Intel Xeon).", "HSE06 single point in our DFT code, 4 runs (164 atoms): 388 to 731 s each on 16 vCPUs (AMD EPYC, Intel Xeon)."]}